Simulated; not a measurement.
{"formula": "C14H14B2N2NiO8S4", "space_group": "P-1", "property": "spin–orbit splittings at the band edges", "method": {"name": "r²SCAN with spin–orbit coupling", "program": "dft", "known_error": "In our tests on 11 semiconductors with no atom heavier than tellurium, r²SCAN's split-off energies were typically 5% under the measured ones (in Carrier and Wei, arXiv:cond-mat/0403409), while its gaps are usually too narrow, and its spin splittings have had only one test against measurement (Sakano et al., arXiv:1205.3005)."}, "notes": ["The bands, and so the gap, were made self-consistent with spin–orbit coupling, with no atom moved.", "The crystal has an inversion, which with time reversal keeps every level twofold, so no band's spins are split.", "Coordinates of k are in the reciprocal axes of the conventional cell."], "caution": "The crystal's structure or ground state is in some doubt; see the notes after the results.", "values": {"r²SCAN_gap_without_the_coupling_eV": 0.97, "r²SCAN_gap_with_the_coupling_eV": 0.96, "valence_top_at": "near k = (−0.5, 0.5, 0.17)", "conduction_bottom_at": "zone-boundary point k = (0, 0.5, 0)", "valence_spin_splitting_meV": 0, "valence_spin_splitting_coefficient_α_eV_Å": 0, "conduction_spin_splitting_meV": 0, "conduction_spin_splitting_coefficient_α_eV_Å": 0}, "structure": {"cell": {"a": 3.745, "b": 9.997, "c": 13.214, "alpha": 101.02, "beta": 96.79, "gamma": 96.03}, "sites": [["N", "2i", 0.0308, 0.4158, 0.7451], ["H", "2i", 0.1228, 0.8872, 0.674], ["H", "2i", 0.1567, 0.6473, 0.1283], ["H", "2i", 0.151, 0.5076, 0.7942], ["H", "2i", 0.2142, 0.4747, 0.6172], ["H", "2i", 0.2657, 0.3291, 0.3625], ["H", "2i", 0.37, 0.9307, 0.4241], ["H", "2i", 0.43, 0.879, 0.236], ["Ni", "1a", 0, 0, 0], ["B", "2i", 0.0146, 0.7567, 0.5394], ["C", "2i", 0.0754, 0.7324, 0.4216], ["C", "2i", 0.0675, 0.3922, 0.6438], ["C", "2i", 0.144, 0.6775, 0.2109], ["C", "2i", 0.2563, 0.831, 0.3769], ["C", "2i", 0.292, 0.8036, 0.2717], ["C", "2i", 0.358, 0.2546, 0.1716], ["C", "2i", 0.494, 0.2836, 0.073], ["O", "2i", 0.1764, 0.8774, 0.6029], ["O", "2i", 0.2024, 0.3436, 0.4337], ["O", "2i", 0.2906, 0.6122, 0.9211], ["O", "2i", 0.4485, 0.3422, 0.2529], ["S", "2i", 0.0915, 0.1013, 0.1628], ["S", "2i", 0.3436, 0.1647, 0.9603]], "relaxed_in": "r²SCAN+rVV10", "starting_structure": "a measured one from the Crystallography Open Database"}, "ground_state": {"method": "r²SCAN+rVV10", "program": "dft", "energy_above_hull_meV_per_atom": 224, "magnetic_order": "none"}, "notes_on_the_results": {"notes": ["Without the coupling, neither edge is a threefold level that lies clear of the other bands, so no split-off energy is given.", "The remaining notes are on the crystal's structure and ground state.", "Its volume ends 6% smaller than in the measured structure from which it began. The calculation leaves out thermal and zero-point expansion.", "In our tests on crystals of molecules, so narrow a gap in r²SCAN+rVV10 was typically 40 to 50% narrower than HSE06's."]}, "run_times": {"this_property": ["r²SCAN single point, 2 runs (45 atoms): 8 s (24 k-points) and 22 s (96 k-points) on 16 vCPUs (AMD EPYC).", "r²SCAN single point with band energies, 2 runs (45 atoms, 56 k-points): 11 s (bands at 22 k-points) and 22 s (bands at 133 k-points) on 16 vCPUs (AMD EPYC).", "r²SCAN+SOC single point with band energies (45 atoms, 32 k-points, with a search for the band edges over many further k-points): 21 s on 16 vCPUs (AMD EPYC).", "Together these used 22 vCPU-minutes."]}}